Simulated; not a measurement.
{"formula": "Zr5FePb3", "space_group": "P6_3/mcm", "property": "orbital make-up of the electronic states", "method": {"name": "r²SCAN, with Löwdin's projections of the states", "program": "our DFT code", "known_error": "In our tests on 61 crystals, our DFT code and VASP agreed within 0.05 eV on a centre and 1 point on a share nine times in ten, but another choice of orbitals often changes a share by 10 to 60% of itself, and typically moves a centre by 0.1 eV, or by 0.3 for an early metal's d and 0.7 for a metal's p."}, "notes": ["Our DFT code projects the states on free atoms' orbitals, made orthogonal by Löwdin's method, and our own script averages over energy, so counts and shares are approximate.", "A shell's centre is the mean energy of the middle 80% of its filled states, over all its element's atoms, and its marks are the means around their 10% and 90% points. Its count includes its share of the bonds, so a formally empty shell has one too.", "Energies are from the Fermi level, and states are counted down to −12 eV, or −17 for Zr 4d, Pb 6s and Pb 6p. A shell may have gaps between its marks, so its centre is a mean and needn't be a level. Weight in a distant band can pull a mark far out, and the centre too.", "Densities of states are of both spins, and are converged to about 5%, except beside narrow peaks and in dips. Those at the Fermi level are averaged over about 0.1 eV, so beside a steep edge they take in its tail.", "The rest of the states lies in shells that aren't named, such as most elements' outer s, or in no orbital, as between the atoms. Most metals' empty p shells aren't projected on, so their neighbours' counts and shares take in part of that weight.", "These states are calculated without spin–orbit coupling, which would split Pb 6p.", "The remaining notes are on the crystal's structure and ground state.", "r²SCAN puts the magnetic metals Cr, Fe and Co too low in energy beside many of their compounds, so one that has been made can seem unstable, most of all where that element is among its competing phases.", "r²SCAN can give a metal moments that are too large, or that the real one lacks, and can choose the wrong order."], "values": {"filled_shells": {"Zr 4d": {"electrons_per_atom": 3.1, "centre_eV": -1.64, "lower_mark_eV": -4.7, "upper_mark_eV": -0.3}, "Fe 3d": {"electrons_per_atom": 6.7, "centre_eV": -2.27, "lower_mark_eV": -3.5, "upper_mark_eV": -0.9}, "Pb 6s": {"electrons_per_atom": 1.5, "centre_eV": -9.2, "lower_mark_eV": -10.1, "upper_mark_eV": -6.7}, "Pb 6p": {"electrons_per_atom": 3.0, "centre_eV": -2.61, "lower_mark_eV": -4.5, "upper_mark_eV": -1.0}}, "states_at_the_fermi_level_per_eV_per_atom": 0.62, "mean_states_per_eV_per_atom_in_ranges_from_the_fermi_level": {"−1.5 to 0 eV": 0.91, "−0.3 to 0 eV": 0.64, "0 to 0.3 eV": 0.67, "0 to 1.5 eV": 0.57}, "shares_at_the_fermi_level_percent": {"Zr 4d": 80, "Fe 3d": 7, "Pb 6p": 6, "the rest": 6}, "states_at_the_fermi_level_per_eV_per_atom_of_its_element": {"Zr 4d": 0.9, "Fe 3d": 0.39, "Pb 6s": 0.007, "Pb 6p": 0.12}}, "structure": {"cell": {"a": 8.783, "c": 5.917}, "sites": [["Zr", "4d", "1/3", "2/3", 0], ["Zr", "6g", 0.2528, 0, 0.25], ["Fe", "2b", 0, 0, 0], ["Pb", "6g", 0.6108, 0, 0.25]], "relaxed_in": "r²SCAN", "starting_structure": "a calculated one from the Open Quantum Materials Database"}, "ground_state": {"method": "r²SCAN", "program": "our DFT code", "energy_above_hull_meV_per_atom": 9, "magnetic_order": "ferromagnetic"}, "notes_on_the_results": {"notes": ["Within 1.5 eV of the Fermi level the density of states, per eV and atom and averaged over about 0.1 eV, is highest (1.37) at −1.15 eV. Within 1.5 eV of the Fermi level it is lowest (0.44) at +0.85 eV."]}, "run_times": {"this_property": ["Our DFT code, r²SCAN single point with density of states (18 atoms, 150 k-points, 891-point k-mesh for the density of states, spin-polarised): 1.7 min on 16 vCPUs (AMD EPYC)."]}}